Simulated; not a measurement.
{"formula": "Cd2Si2As3P", "space_group": "C2", "property": "phonon spectrum", "method": {"name": "harmonic phonons by finite displacements in r²SCAN", "program": "The DFT code for the forces and phonopy 4.13 for the dynamical matrices, with our own scripts for the force constants, their interpolation and the sums", "known_error": "In our tests of r²SCAN on insulators without moments, the highest optical frequency at Γ, without any longitudinal shift, was typically 1.3% from the measured one (91 crystals) and the entropy at 298 K 1.2% (62), with nine in ten within about 6 and 4%, but one soft polar mode was 30% too low. Those tests had phonopy's usual interpolation, and not this one, which hasn't been tested against measurement. It's least sure for the softest sound waves, which it can make too stiff or too soft, and so for the displacements, above all in layers, chains or molecules."}, "notes": ["The force constants are from frozen waves at 6 distinct wavevectors, on a superlattice that is at least 11 Å across.", "The LO–TO splitting is from Born charges and ε∞ found by perturbation theory with r²SCAN.", "The optical frequencies at Γ are without the shift of the longitudinal modes.", "The sums over the modes are given whether or not the crystal survives to each temperature, and leave out anharmonicity and thermal expansion.", "An instability between the calculated wavevectors could be missed, as could a weak one to a uniform strain.", "The Debye temperature is that of a Debye spectrum with the same mean frequency, and can lie far from the usual one, which rests on the sound waves.", "Wavevectors q are in the reciprocal axes of the conventional cell.", "The remaining notes are on the crystal's structure and ground state.", "The gap in r²SCAN is typically 20 to 30% too narrow, by our tests."], "values": {"has_imaginary_modes": false, "highest_frequency_cm-1": 467, "optical_frequencies_at_gamma_cm-1": [55, 56, 80, 88, 119, 129, 184, 186, 187, 197, 199, 206, 258, 271, 278, 370, 376, 384, 387, 426, 452], "highest_longitudinal_frequency_at_gamma_cm-1": 467, "frequencies_at_zone_boundary_cm-1": {"q = (1, 0, 0)": [45, 48, 63, 63, 66, 69, 104, 113, 148, 167, 185, 190, 190, 194, 204, 233, 280, 282, 373, 377, 388, 415, 444, 458], "q = (1/2, 1/2, 1/2)": [47, 50, 55, 58, 67, 70, 110, 120, 155, 167, 185, 190, 194, 199, 203, 251, 273, 282, 378, 385, 387, 400, 431, 457], "q = (1, 0, 1/2)": [50, 54, 60, 76, 79, 90, 109, 116, 153, 161, 174, 177, 196, 201, 211, 231, 279, 281, 366, 370, 384, 406, 427, 465], "q = (0, 0, 1/2)": [52, 56, 60, 73, 77, 89, 117, 120, 139, 151, 172, 177, 180, 212, 216, 256, 271, 279, 373, 377, 380, 401, 424, 460], "q = (1/2, 1/2, 0)": [52, 53, 63, 72, 76, 91, 107, 127, 140, 158, 171, 178, 182, 204, 214, 246, 278, 279, 368, 374, 389, 395, 439, 452]}, "dispersion_cm-1": {"(ζ, 0, 0)": {"ζ = 0": [0, 0, 0, 55, 56, 79, 90, 119, 129, 184, 186, 188, 197, 203, 206, 259, 271, 281, 376, 376, 387, 388, 426, 458], "ζ = 1/4*": [22, 22, 33, 55, 56, 78, 91, 116, 128, 184, 187, 188, 196, 202, 206, 252, 275, 281, 374, 377, 387, 393, 428, 458], "ζ = 1/2*": [38, 40, 53, 56, 59, 74, 99, 111, 125, 183, 187, 190, 195, 200, 204, 241, 279, 280, 373, 377, 387, 403, 435, 458], "ζ = 3/4*": [44, 47, 59, 62, 64, 69, 106, 112, 132, 179, 186, 190, 192, 195, 204, 235, 280, 281, 373, 377, 388, 412, 442, 458], "ζ = 1": [45, 48, 63, 63, 66, 69, 104, 113, 148, 167, 185, 190, 190, 194, 204, 233, 280, 282, 373, 377, 388, 415, 444, 458]}, "(0, ζ, 0)": {"ζ = 0": [0, 0, 0, 55, 56, 80, 88, 122, 129, 184, 187, 189, 199, 200, 206, 258, 272, 278, 370, 376, 384, 392, 439, 452], "ζ = 1/4*": [36, 39, 55, 60, 65, 82, 94, 117, 129, 170, 185, 185, 191, 206, 211, 255, 273, 278, 368, 377, 385, 391, 439, 452], "ζ = 1/2*": [50, 57, 58, 68, 84, 93, 105, 127, 130, 161, 174, 180, 183, 207, 210, 247, 278, 279, 368, 377, 385, 396, 440, 452], "ζ = 3/4*": [49, 56, 62, 66, 72, 76, 106, 120, 153, 165, 176, 184, 185, 198, 206, 238, 280, 281, 373, 379, 383, 408, 443, 455], "ζ = 1": [45, 48, 63, 63, 66, 69, 104, 113, 148, 167, 185, 190, 190, 194, 204, 233, 280, 282, 373, 377, 388, 415, 444, 458]}, "(0, 0, ζ)": {"ζ = 0": [0, 0, 0, 55, 56, 79, 89, 119, 132, 186, 187, 187, 197, 199, 206, 258, 271, 282, 372, 376, 387, 395, 426, 455], "ζ = 1/8*": [20, 25, 38, 55, 57, 79, 91, 118, 130, 181, 185, 188, 192, 204, 207, 258, 271, 281, 373, 377, 386, 396, 426, 456], "ζ = 1/4*": [37, 44, 57, 62, 69, 79, 98, 118, 126, 173, 179, 185, 187, 209, 211, 258, 271, 280, 373, 378, 383, 397, 425, 458], "ζ = 3/8*": [47, 54, 57, 70, 78, 85, 115, 118, 125, 164, 173, 180, 182, 211, 214, 257, 271, 279, 373, 378, 380, 400, 424, 459], "ζ = 1/2": [52, 56, 60, 73, 77, 89, 117, 120, 139, 151, 172, 177, 180, 212, 216, 256, 271, 279, 373, 377, 380, 401, 424, 460]}}, "density_of_states": {"bin_width_cm-1": 25, "percent_of_modes": [0, 5, 15, 6, 8, 3, 6, 13, 7, 3, 3, 7, 0, 0, 4, 11, 2, 4, 4]}, "mean_frequency_cm-1": 212, "mean_frequency_by_element_cm-1": {"Cd": 100, "Si": 336, "As": 177, "P": 295}, "debye_temperature_of_the_mean_frequency_K": 407, "widest_gap_cm-1": 82, "branch_groups": [{"branches": 15, "range_cm-1": [0, 216], "kinetic_energy_percent": {"As": 50, "Cd": 39}}, {"branches": 1, "range_cm-1": [231, 259], "kinetic_energy_percent": {"As": 50, "P": 29, "Si": 18}}, {"branches": 2, "range_cm-1": [271, 284], "kinetic_energy_percent": {"P": 68, "As": 14, "Si": 11}}, {"branches": 4, "range_cm-1": [366, 415], "kinetic_energy_percent": {"Si": 81, "As": 18}}, {"branches": 1, "range_cm-1": [424, 445], "kinetic_energy_percent": {"Si": 67, "P": 30}}, {"branches": 1, "range_cm-1": [451, 467], "kinetic_energy_percent": {"Si": 50, "P": 49}}], "zero_point_energy_meV_per_atom": 39.5, "vibrational_free_energy_meV_per_atom": {"50 K": 39, "100 K": 35, "200 K": 17, "298 K": -11, "600 K": -138, "1000 K": -364}, "vibrational_entropy_J_per_K_mol_atoms": {"50 K": 4.3, "100 K": 11.2, "200 K": 22.9, "298 K": 31.4, "600 K": 47.8, "1000 K": 60.3}, "isochoric_heat_capacity_J_per_K_mol_atoms": {"50 K": 7.0, "100 K": 13.4, "200 K": 19.9, "298 K": 22.3, "600 K": 24.2, "1000 K": 24.7}, "isochoric_specific_heat_at_298_K_J_per_g_K": 0.333, "mean_on_site_force_constant_N_per_m": {"Cd": 91, "Si": 209, "As": 171, "P": 181}, "rms_displacement_along_one_axis_at_298_K_Å": {"Cd": 0.118, "Si": 0.087, "As": 0.092, "P": 0.091}, "rms_displacement_along_one_axis_at_0_K_Å": {"Cd": 0.045, "Si": 0.049, "As": 0.042, "P": 0.049}, "rms_displacement_by_axis_at_298_K_Å": {"Cd": {"a": 0.123, "b": 0.114, "c": 0.115}, "Si": {"a": 0.085, "b": 0.087, "c": 0.087}, "As": {"a": 0.098, "b": 0.09, "c": 0.09}, "P": {"a": 0.085, "b": 0.089, "c": 0.09}}}, "structure": {"cell": {"a": 12.241, "b": 5.881, "c": 5.841, "beta": 117.92}, "sites": [["Cd", "4c", 0.1211, 0, 0.8625], ["Si", "4c", 0.1229, 0.5128, 0.378], ["As", "2a", 0, 0.3002, 0], ["As", "4c", 0.2496, 0.7607, 0.2888], ["P", "2b", 0, 0.7113, 0.5]], "relaxed_in": "r²SCAN", "starting_structure": "a calculated one from the Open Quantum Materials Database"}, "ground_state": {"method": "r²SCAN", "program": "dft", "energy_above_hull_meV_per_atom": 3, "magnetic_order": "none"}, "notes_on_the_results": {"notes": ["For the interpolation, each force constant, apart from the dipoles' part, which is summed by Ewald's method, is shared among its pair's periodic images, with weights that fall as the seventh power of their distance, and the shares are then adjusted to meet Born and Huang's conditions of rotational invariance and zero stress. That leaves the modes at the superlattice's own wavevectors as they were calculated.", "The zone's boundary is listed only where a wave doubles the cell. The softest mode there has 68% of its kinetic energy on Cd and 32% on As. Cd moves furthest.", "The dispersion's lines are in the reciprocal axes of the conventional cell, and run from Γ up to the wave that doubles the primitive cell. A point with * is interpolated, which is least sure for the lowest branches, and can make a real mode imaginary, or an imaginary one real. At ζ = 0 the longitudinal modes have their shift for that direction."]}, "run_times": {"this_property": ["r²SCAN single point, 27 runs (8 atoms, 128 k-points): 22 to 34 s each on 4 vCPUs (AMD EPYC), summing to 13 min.", "r²SCAN single point, 87 runs (16 atoms, 64 k-points): 14 to 25 s each on 16 vCPUs (AMD EPYC), summing to 27 min.", "r²SCAN DFPT permittivity and Born charges with their ground state (8 atoms, 135 k-points, 476-point k-mesh for the density and further k-points of its own for the field's response): 92 s on 16 vCPUs (AMD EPYC).", "phonopy, phonon spectrum and thermal properties from given force constants (8 atoms): 3 s on 4 vCPUs (AMD EPYC).", "phonopy, phonon spectrum and thermal properties from given force constants (8 atoms): 16 s on 1 vCPU (Intel Xeon).", "phonopy, phonon density of states from given force constants (8 atoms): 6 s on 1 vCPU (Intel Xeon).", "phonopy, phonon dispersion from given force constants (8 atoms): 1 s on 1 vCPU (Intel Xeon).", "Together these used 8.4 vCPU-hours."]}}